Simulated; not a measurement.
{"formula": "Bi3(O2)(PO4)3", "space_group": "C2", "property": "effective masses", "method": {"name": "r²SCAN without spin–orbit coupling or phonons, as the bare bands' conductivity masses, averaged over each edge's carriers at 300 K", "program": "The DFT code and BoltzTraP2 26.3.1", "known_error": "We have no test on magnets or on bands as narrow as its electrons' and holes', whose masses depend strongly on the functional, and whose real carriers often hop as small polarons."}, "notes": ["A carrier's mass is the harmonic mean over directions.", "The distance to the next band is the least at one k-point, among the states within 0.1 eV of the edge.", "A density-of-states mass is that of one band with both spins which would hold as many carriers.", "The moments are held in their order, which a real crystal may have lost at 300 K. Another order, even of nearly the same energy, can halve or double a heavy mass.", "Values are capped at 50 mₑ. A heavier mass is only rough, and the interpolation's noise can make it far too light.", "Coordinates of k are in the reciprocal axes of the conventional cell.", "The remaining notes are on the crystal's structure and ground state.", "Where the moments lie on non-metals, the gap in r²SCAN can be far narrower than a hybrid functional's.", "r²SCAN can choose the wrong magnetic order, or give one to a crystal that really has none."], "caution": "Some of these results are doubtful; see the notes after them.", "values": {"electron_mass_mₑ": "over 50", "electron_masses_by_direction_mₑ": {"along c": 34, "along b": "over 50", "along a": "over 50"}, "electron_density_of_states_mass_mₑ": 15, "effective_density_of_conduction_states_at_300_K_per_cm3": 1.5e+21, "conduction_bottom_at": "near k = (0.07, 0.42, 0.5)", "distance_to_the_next_conduction_band_of_its_spin_eV": 0.14, "distance_to_the_conduction_bottom_of_the_other_spin_eV": 1.79, "hole_mass_mₑ": "over 50", "hole_masses_by_direction_mₑ": {"along b": 45, "at 22° from c": "over 50", "at 5° from [101]": "over 50"}, "hole_density_of_states_mass_mₑ": 16, "effective_density_of_valence_states_at_300_K_per_cm3": 1.6e+21, "valence_top_at": "near k = (0, 0.44, 0)", "distance_to_the_next_valence_band_of_its_spin_eV": 0.06, "distance_to_the_valence_top_of_the_other_spin_eV": 0.16}, "structure": {"cell": {"a": 12.227, "b": 7.071, "c": 6.471, "beta": 90.53}, "sites": [["Bi", "2a", 0, 0, 0], ["Bi", "4c", 0.2444, 0.7321, 0.333], ["P", "2b", 0, 0.042, 0.5], ["P", "4c", 0.2217, 0.709, 0.8316], ["O", "4c", 0.0154, 0.4436, 0.0888], ["O", "4c", 0.0607, 0.9203, 0.3398], ["O", "4c", 0.0796, 0.1653, 0.6275], ["O", "4c", 0.1214, 0.7712, 0.9569], ["O", "4c", 0.1879, 0.1747, 0.0052], ["O", "4c", 0.1974, 0.529, 0.7042], ["O", "4c", 0.2453, 0.3597, 0.3286]], "relaxed_in": "r²SCAN", "starting_structure": "a calculated one from the Alexandria database"}, "ground_state": {"method": "r²SCAN", "program": "dft", "energy_above_hull_meV_per_atom": 17, "magnetic_order": "ferromagnetic", "kind_of_order_is_decided_in_this_method": false}, "notes_on_the_results": {"notes": ["Electrons, whose edge lies at a point near k = (0.07, 0.42, 0.5): 33.9 mₑ along c, 200 along b and 470 along a, with a harmonic mean of 82. Their density-of-states mass, that of one band with both spins which would hold as many carriers as all their valleys do, is 15.0 mₑ. At the edge's own wavevector, the next band of its spin lies 0.18 eV higher. Among the states within 0.1 eV of the edge, that vertical distance falls to about 0.14 eV. The other spin's edge lies about 1.79 eV higher.", "Holes, whose edge lies at a point near k = (0, 0.44, 0): 45.1 mₑ along b, 110 at 22° from c and 190 at 5° from [101], with a harmonic mean of 81. Their density-of-states mass, that of one band with both spins which would hold as many carriers as all their valleys do, is 15.9 mₑ. At the edge's own wavevector, the next band of its spin lies 0.12 eV lower. Among the states within 0.1 eV of the edge, that vertical distance falls to about 0.06 eV. The other spin's edge lies about 0.16 eV lower.", "HSE06 puts the valence top at zone-boundary point k = (1, 0, −0.5), so the holes' masses may differ from these.", "The remaining notes are on the crystal's structure and ground state.", "Learned potentials relaxed some other structures of this formula and put them higher, and DFT didn't calculate them, so one may still be lower.", "The magnetic order is undecided, since the lowest states are too close to rank with confidence."]}, "run_times": {"this_property": ["r²SCAN single point with band energies, 5 runs (20 atoms, 162 k-points, spin-polarised): from 23 s (bands at 1 k-point) to 2.3 min (bands at 320 k-points) on 16 vCPUs (AMD EPYC), summing to 6.3 min.", "BoltzTraP2, band interpolation and Boltzmann transport (20 atoms, 10 bands, 144 irreducible k-points): 7 s on 4 vCPUs (Intel Xeon).", "Together these used 1.7 vCPU-hours."]}}